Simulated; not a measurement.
{"formula": "Ni3Si", "space_group": "Pm-3m", "property": "relaxed structure and ground state", "method": {"name": "r²SCAN", "program": "VASP 6.6.1", "in_general": "The crystal is relaxed with density functional theory in VASP, a plane-wave PAW code, using r²SCAN, a meta-GGA functional, with spin. DFT starts from a learned potential's guess (PET-MAD or PET-OMat) where that lies near the starting structure, and from the starting structure too where the guess goes far. A few collinear magnetic orders are tried wherever a moment survives, and the relaxation keeps the starting symmetry unless such an order lowers it. All this is at 0 K, for perfectly ordered crystals, without zero-point energy, spin–orbit coupling, a Hubbard U or long-range dispersion forces. VASP gives the energies, forces and stresses, and our own optimiser moves the atoms and the cell, with the stress corrected for the finite cutoff."}, "values": {"volume_Å3_per_atom": 10.38, "density_g_per_cm3": 8.17, "formation_energy_eV_per_atom": -0.435, "cohesive_energy_eV_per_atom": 5.08, "band_gap_eV": 0.0, "magnetic_order": "none"}, "structure": {"cell": {"a": 3.462}, "sites": [["Ni", "3c", 0, 0.5, 0.5], ["Si", "1a", 0, 0, 0]], "relaxed_in": "r²SCAN", "starting_structure": "a calculated one from the Materials Project", "before_relaxation": {"space_group": "Pm-3m", "cell": {"a": 3.464}, "sites": [["Ni", "3c", 0, 0.5, 0.5], ["Si", "1a", 0, 0, 0]]}}, "notes_on_the_results": {"notes": ["Relaxed Ni₃Si: space group Pm-3m, 4 atoms in the primitive cell, 10.38 Å³ per atom, 8.17 g/cm³", "Neighbours: Ni has 8 Ni at 2.45 Å and 4 Si at 2.45 Å [cuboctahedron]. Si has 12 Ni at 2.45 Å [cuboctahedron]. The shortest Si–Si distance is 3.46 Å.", "Formation energy: −0.435 eV per atom, from ferromagnetic fcc Ni (space group Fm-3m) and Si (space group Fd-3m).", "Magnetism: no moments. No lower state came from starting with parallel or opposed spins. The first, coarse run had moments, which died in the relaxation.", "Band gap (r²SCAN): none, so it is a metal. The density of states at the Fermi level, averaged over about 0.1 eV, is 0.51 per eV per atom."]}, "run_times": {"this_calculation": ["VASP, r²SCAN single point, 12 runs (light settings): from 25 s (4 atoms, 9×9×9 k-mesh) to 6.5 min (8 atoms, 432 k-points, spin-polarised) on 4 vCPUs (Intel Xeon), summing to 26 min.", "The learned potential PET-OMat, finite-difference Hessian to precondition DFT's relaxation, 3 runs (4 atoms): 4 to 9 s each on 4 vCPUs (AMD EPYC), summing to 18 s.", "VASP, r²SCAN relaxation, 2 runs (4 atoms, 500 k-points, spin-polarised, 4 steps): 3.0 to 3.6 min each on 4 vCPUs (Intel Xeon).", "VASP, r²SCAN relaxation (4 atoms, 2,916 k-points, 2 steps): 1.7 min on 16 vCPUs (AMD EPYC).", "VASP, r²SCAN single point with band energies (4 atoms, 11×11×11 k-mesh, bands at 118 k-points): 77 s on 4 vCPUs (Intel Xeon).", "Together these used 2.8 vCPU-hours."]}}